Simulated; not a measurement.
{"material": "amorphous Ge₄₄As₂₁Se₃₅", "family": "infrared chalcogenide glasses", "design": {"base": "Ge", "second": "Se", "second_percent": 35, "third": "As", "third_percent": 21, "fourth": null, "fourth_percent": 0}, "nominal_atomic_percent": {"As": 21.0, "Ge": 44.0, "Se": 35.0}, "method": "One cell of this glass, which learned potentials quenched from the melt and DFT then relaxed. One cell's values scatter about the glass's. The melts were cooled under a load, which was chosen to bring six trial glasses near their measured densities. So fast a quench leaves more disorder than a real glass has, and the composition may really crystallise or unmix. VASP then calculated the cells in r²SCAN+rVV10 at one k-point, without spin. A cell counts as relaxed if no force is over 0.15 eV/Å. A learned potential proposes how the ions follow a strain or a field, and directions in which it slides are pinned. That can leave one cell's modulus a fifth too high. The moduli are Voigt's averages, an upper bound. Neighbours are counted within 0.4 Å of the sum of their covalent radii but not across four-membered rings, and their means are over the atoms. The mean bond length averages each kind of bond's median. The formation energy is from the elements' crystals and molecules, whose runs had their own cutoff and k-meshes, with no correction. The electrons' responses are plain r²SCAN's. The spectrum is of independent electrons on a finer mesh, with the empty bands raised by HSE06's shift. Tauc's line is fitted where α is 100,000 to 400,000 per cm. The index is at 1550 nm, from that spectrum alone. The index leaves out the defects' absorption, below the Tauc gap or under 0.25 eV in r²SCAN. A nearly gapless cell's index can be a fifth from the others'.", "check_against_measurements": {"summary": "Against measurements on chalcogenide films and glasses, this method's mean error, and its root-mean-square error in a change, were: density 3% low and 4% (32 cases, and 1 with no value); Young's modulus 14% low and 20% (32 cases); index 7% high and 11% (18 cases); dielectric constant κ 4% high and 24% (8 cases, and 2 with no value); Tauc gap 22% low and 29% (27 cases). Over amorphous materials of all sorts, they were 1% high and 2% for 50 bond lengths, and 1% high and 13% for 53 coordination numbers. Between like materials the Tauc gap did no better than predicting no change. There were too few cases to judge dielectric constant κ. No formation energy or thermal conductivity was compared.", "properties": {"density": {"bar": "met", "least_change_taken_as_resolved": "10%"}, "Young's modulus": {"bar": "missed, with an error in a change of 20%, against a bar of 13% and 44% for predicting no change", "least_change_taken_as_resolved": "22%"}, "refractive index": {"bar": "missed, with an error in a change of 11%, against a bar of 3.5% and 22% for predicting no change", "least_change_taken_as_resolved": "13%"}, "mean bond length": {"bar": "missed, with an error in a change of 2.7% among films, against a bar of 2% and 22% for predicting no change", "least_change_taken_as_resolved": "4%"}, "mean coordination number": {"bar": "missed, with an error in a change of 13% (15% among films), against a bar of 10% and 69% for predicting no change", "least_change_taken_as_resolved": "17%"}}, "failed": {"Tauc gap, between like materials": "an error in a change of 29%, against a bar of 9% and 24% for predicting no change"}}, "atoms_in_the_cell": {"As": 22, "Ge": 45, "Se": 36}, "density_g_per_cm3": 4.894, "youngs_modulus_gpa": 38.303, "mean_coordination": 3.107, "mean_bond_length_angstrom": 2.473, "formation_energy_ev_per_atom": -0.043, "bulk_modulus_gpa": 28.063, "shear_modulus_gpa": 15.05, "failures": [], "structure_from_the_learned_potential": {"cubic_cell_side_angstrom": 13.824, "positions_angstrom": {"As": [[6.704, 8.102, 1.603], [4.643, 4.367, 0.55], [4.127, 11.138, 2.445], [3.036, 12.467, 0.654], [7.078, 11.417, 13.374], [7.188, 4.957, 11.958], [9.563, 5.88, 8.207], [10.249, 0.347, 0.102], [5.187, 0.965, 3.038], [6.855, 10.189, 9.162], [7.382, 13.684, 2.846], [3.139, 2.472, 13.747], [7.92, 9.754, 3.011], [11.983, 0.878, 5.402], [0.052, 11.461, 10.673], [6.267, 0.583, 12.755], [8.466, 9.93, 7.328], [0.22, 10.615, 13.012], [0.133, 2.183, 4.864], [3.457, 0.25, 10.938], [8.11, 3.266, 1.295], [0.227, 1.538, 9.063]], "Ge": [[4.281, 8.783, 1.697], [1.711, 2.185, 1.869], [3.37, 9.891, 6.531], [13.765, 3.486, 10.75], [2.834, 5.401, 1.925], [12.929, 7.49, 2.954], [4.149, 3.324, 8.223], [0.432, 5.891, 1.294], [9.286, 6.196, 4.396], [12.805, 4.398, 5.287], [9.507, 12.129, 6.875], [6.942, 9.577, 5.335], [1.344, 13.467, 2.258], [4.056, 13.407, 8.63], [6.058, 12.104, 7.853], [12.457, 12.377, 4.591], [9.665, 2.695, 3.113], [4.926, 8.485, 11.661], [6.994, 8.976, 13.082], [1.002, 13.75, 10.84], [2.205, 10.569, 10.053], [5.835, 3.247, 2.403], [12.473, 2.46, 12.857], [1.147, 8.399, 12.311], [11.952, 0.891, 7.826], [4.5, 0.624, 0.687], [9.507, 11.776, 13.748], [6.548, 3.846, 8.1], [7.945, 0.904, 0.669], [10.168, 8.075, 7.289], [7.864, 5.906, 2.275], [7.857, 4.503, 5.814], [6.536, 11.542, 1.958], [3.71, 2.716, 10.566], [13.025, 12.041, 2.101], [1.492, 10.712, 4.747], [11.691, 9.79, 12.853], [5.988, 2.802, 11.579], [11.218, 6.711, 9.941], [10.246, 4.11, 13.758], [11.544, 4.55, 7.529], [4.291, 6.781, 9.79], [5.055, 8.655, 8.196], [10.68, 7.566, 12.277], [1.47, 2.271, 6.977]], "Se": [[2.297, 4.492, 7.251], [13.722, 6.438, 12.767], [6.733, 5.769, 9.665], [2.631, 3.626, 3.563], [0.332, 0.596, 13.01], [8.656, 2.288, 5.182], [7.67, 13.622, 7.049], [10.503, 2.639, 8.535], [11.868, 8.767, 8.772], [3.341, 7.348, 3.314], [2.124, 4.364, 11.221], [6.026, 7.573, 6.234], [10.059, 11.913, 4.616], [3.81, 1.261, 6.844], [5.189, 11.345, 5.643], [0.647, 9.962, 2.547], [1.667, 8.245, 9.933], [8.522, 8.213, 11.423], [13.505, 3.507, 1.223], [2.318, 11.784, 7.909], [6.066, 4.971, 4.068], [13.218, 5.371, 9.182], [13.324, 10.731, 6.101], [11.068, 0.885, 2.311], [3.33, 7.822, 13.42], [9.354, 4.065, 11.505], [0.269, 6.353, 4.894], [10.553, 9.989, 1.151], [11.111, 4.708, 3.465], [10.547, 11.465, 11.617], [10.612, 8.132, 4.96], [11.111, 12.617, 8.562], [6.991, 1.955, 9.543], [4.286, 10.821, 11.205], [10.226, 6.51, 0.564], [2.071, 13.113, 4.554]]}}, "structure_relaxed_by_dft": {"cubic_cell_side_angstrom": 13.808, "positions_angstrom": {"As": [[6.634, 8.156, 1.731], [4.401, 4.247, 0.413], [4.056, 11.156, 2.611], [2.923, 12.343, 0.742], [7.011, 11.434, 13.43], [7.139, 4.878, 12.089], [9.605, 5.989, 8.196], [10.106, 0.366, 0.226], [4.979, 1.084, 3.152], [7.109, 10.212, 9.231], [7.175, 13.734, 3.046], [2.912, 2.335, 13.697], [7.857, 9.867, 3.04], [11.881, 0.915, 5.434], [0.084, 11.387, 10.625], [6.124, 0.52, 12.958], [8.589, 9.968, 7.343], [0.214, 10.675, 13.013], [13.74, 2.331, 4.799], [3.46, 0.284, 10.964], [7.989, 3.292, 1.225], [0.49, 1.469, 8.861]], "Ge": [[4.193, 8.8, 1.841], [1.475, 2.158, 1.846], [3.417, 9.683, 6.774], [0.147, 3.439, 10.46], [2.695, 5.422, 1.842], [12.791, 7.562, 2.989], [4.522, 3.196, 8.109], [0.342, 6.017, 1.193], [9.189, 6.221, 4.488], [12.644, 4.457, 5.245], [9.583, 12.185, 6.974], [6.982, 9.689, 5.402], [1.192, 13.388, 2.293], [4.218, 13.319, 8.733], [6.241, 12.134, 8.003], [12.458, 12.401, 4.607], [9.533, 2.831, 3.107], [4.898, 8.416, 11.716], [6.969, 8.978, 13.157], [0.99, 13.714, 10.759], [2.109, 10.249, 9.835], [5.729, 3.264, 2.281], [12.621, 2.807, 12.554], [1.358, 8.574, 12.09], [12.116, 0.845, 7.83], [4.313, 0.573, 0.821], [9.439, 11.727, 0.002], [7.029, 3.513, 8.382], [7.817, 0.902, 0.852], [10.324, 8.145, 7.272], [7.835, 6.013, 2.347], [7.54, 4.706, 5.855], [6.416, 11.615, 2.041], [3.834, 2.675, 10.422], [12.837, 11.979, 2.081], [1.577, 10.601, 4.722], [11.712, 9.796, 12.845], [5.931, 2.702, 11.751], [11.255, 6.754, 9.947], [10.275, 3.754, 13.528], [11.502, 4.518, 7.518], [4.248, 6.832, 9.757], [5.249, 8.722, 8.292], [10.742, 7.551, 12.283], [1.817, 1.976, 6.566]], "Se": [[2.668, 4.259, 7.006], [0.034, 6.582, 12.66], [6.636, 5.63, 9.833], [2.389, 3.668, 3.483], [13.553, 0.563, 12.753], [8.591, 2.557, 5.235], [7.826, 13.738, 7.245], [10.648, 2.575, 8.633], [11.94, 8.818, 8.893], [3.143, 7.31, 3.345], [2.267, 4.36, 11.092], [6.137, 7.637, 6.25], [10.038, 11.948, 4.692], [4.465, 1.076, 6.919], [5.388, 11.453, 5.778], [0.398, 9.873, 2.503], [1.835, 8.336, 8.529], [8.481, 8.007, 11.566], [13.392, 3.58, 1.069], [2.461, 11.835, 7.898], [5.918, 5.107, 3.803], [13.242, 5.411, 9.11], [13.353, 10.779, 6.108], [10.895, 0.94, 2.443], [3.328, 7.888, 13.553], [9.275, 4.085, 11.353], [0.082, 6.462, 5.053], [10.461, 9.854, 1.133], [10.988, 4.851, 3.392], [10.432, 11.43, 11.654], [10.457, 8.197, 4.864], [11.282, 12.546, 8.598], [7.061, 1.596, 9.965], [4.143, 10.648, 11.088], [10.59, 6.16, 0.402], [2.015, 13.13, 4.532]]}}, "run_times": ["melt and quench on a learned NEP in LAMMPS, and an anneal on PET-MAD-S 1.6, 6 runs (97 to 103 atoms): 1,204 to 1,380 s each on 4 vCPUs (AMD EPYC).", "r²SCAN+rVV10 relaxation in VASP, 6 runs (97 to 103 atoms): 584 to 1,881 s each on 16 vCPUs (AMD EPYC, Intel Xeon).", "r²SCAN response to a field in VASP, 3 runs (97 to 103 atoms): 1,419 to 3,428 s each on 16 vCPUs (AMD EPYC).", "r²SCAN+rVV10 force constants in VASP, 3 runs (97 to 103 atoms): 462 to 788 s each on 16 vCPUs (AMD EPYC).", "r²SCAN+rVV10 elastic constants in VASP, 6 runs (97 to 103 atoms): 739 to 1,298 s each on 16 vCPUs (AMD EPYC).", "HSE06 levels in VASP, 4 runs (97 to 103 atoms): 108 to 204 s each on 16 vCPUs (AMD EPYC, Intel Xeon).", "r²SCAN optical spectrum in VASP, 4 runs (97 to 103 atoms): 313 to 498 s each on 16 vCPUs (AMD EPYC, Intel Xeon).", "r²SCAN response to a field in VASP, with no result: 144 s on 16 vCPUs (AMD EPYC)."]}